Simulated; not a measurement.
{"formula": "Cu2FeGeS4", "space_group": "I-4", "property": "electric field gradients and quadrupole couplings", "method": {"name": "r²SCAN", "program": "dft", "known_error": "In our tests on 74 crystals, none a known magnet or with a U, 83 quadrupole couplings lay typically 10% from the measured ones, but small ones can be far off, and in four salts with nearly degenerate d orbitals Fe's Mössbauer splittings were mostly 1.6 to 3 times too large."}, "notes": ["The gradients are for atoms at rest. Vzz is the tensor's principal value of largest size. A coupling is the size of eQVzz/h, for the isotope's tabulated quadrupole moment Q (Stone, IAEA, INDC(NDS)-0833, 2021). A site's number counts its element's sites in the structure's order.", "The gradients are those of the magnetic state, whose order, uneven filling of the orbitals or slight distortion can give a site a gradient or an asymmetry that the structure's symmetry forbids. Where it makes a site's atoms differ, the largest is given. An NQR line leaves out the hyperfine field of that order, which would split it.", "The remaining notes are on the crystal's structure and ground state.", "r²SCAN can choose the wrong magnetic order, or give one to a crystal that really has none."], "caution": "The crystal's structure or ground state is in some doubt; see the notes after the results.", "values": {"sites": {"Cu1": {"Vzz_1e21_V_per_m2": -0.33, "asymmetry": 0.23, "Vzz_axis": "along c", "isotope": "63Cu", "quadrupole_coupling_size_MHz": 1.74, "highest_NQR_line_MHz": 0.877}, "Cu2": {"Vzz_1e21_V_per_m2": 1.57, "asymmetry": 0.02, "Vzz_axis": "along c", "isotope": "63Cu", "quadrupole_coupling_size_MHz": 8.36, "highest_NQR_line_MHz": 4.18}, "Fe": {"Vzz_1e21_V_per_m2": 12.5, "asymmetry": 0.01}, "Ge": {"Vzz_1e21_V_per_m2": -0.25, "asymmetry": 0.16, "isotope": "73Ge", "quadrupole_coupling_size_MHz": 1.21, "highest_NQR_line_MHz": 0.201}, "S": {"Vzz_1e21_V_per_m2": 12.2, "asymmetry": 0.06, "isotope": "33S", "quadrupole_coupling_size_MHz": 20.4, "highest_NQR_line_MHz": 10.2}}}, "structure": {"cell": {"a": 5.264, "c": 10.653}, "sites": [["Cu", "2a", 0, 0, 0], ["Cu", "2c", 0, 0.5, 0.25], ["Fe", "2b", 0, 0, 0.5], ["Ge", "2d", 0, 0.5, 0.75], ["S", "8g", 0.2485, 0.2543, 0.6264]], "relaxed_in": "r²SCAN", "starting_structure": "a calculated one from the Alexandria database"}, "ground_state": {"method": "r²SCAN", "program": "dft", "energy_above_hull_meV_per_atom": 0, "magnetic_order": "antiferromagnetic"}, "notes_on_the_results": {"notes": ["By Löwdin's projections, Cu1's d orbitals hold 9.78 electrons, and dxy + dx²−y² − (dxz + dyz)/2 − dz² is +0.01, with z along the axis of Vzz; Cu2's d orbitals hold 9.78 electrons, and dxy + dx²−y² − (dxz + dyz)/2 − dz² is +0.01, with z along the axis of Vzz. These counts move charge from anions to cations, so they compare only between sites with like neighbours, and to about 0.03 electron. A positive imbalance makes Vzz more positive, but uneven p orbitals, which aren't counted, often outweigh it.", "The remaining notes are on the crystal's structure and ground state.", "Without a U, the gap in r²SCAN of a compound with moments on an open d shell can be several times too narrow."]}, "run_times": {"this_property": ["r²SCAN single point with electric field gradients (16 atoms, 140 k-points, spin-polarised): 2.1 min on 16 vCPUs (AMD EPYC).", "r²SCAN single point (16 atoms, 140 k-points, spin-polarised): 1.8 min on 16 vCPUs (AMD EPYC).", "Together these used 63 vCPU-minutes."]}}